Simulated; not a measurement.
{"formula": "ThOTe", "space_group": "P4/nmm", "property": "the gap in a hybrid made for molecules, with unscreened exchange at long range", "method": {"name": "a long-range corrected hybrid, starting from the crystal as relaxed in r²SCAN", "program": "dft", "settings": {"hybrid": "LC-wPBE"}, "run_in": "LC-ωPBE", "as_run": ["The DFT code calculated the crystal as relaxed in r²SCAN, with no atom moved, in LC-ωPBE, which has no exact exchange at short range and 100% at long range, on PBE."], "in_general": "CAM-B3LYP (Yanai et al., 2004) and LC-ωPBE (Vydrov and Scuseria, 2006) lack a crystal's screening. Spin–orbit coupling and zero-point motion are left out. Allowing for those, in our tests CAM-B3LYP's gaps were 1 to 3 eV too wide in semiconductors and main-group oxides, and LC-ωPBE's 4 to 5, reaching 5 and 7 with partly filled d shells. CAM-B3LYP was within about 1 eV in alkali halides and alkaline-earth fluorides. The DFT code gives the levels and the moments. Our own scripts find the band edges, taking levels between the k-mesh's points from a like hybrid of shorter range.", "caveats": ["Spin–orbit coupling, which is left out, may narrow this gap. In our tests on 257 tellurides, pooled over methods from PBE and r²SCAN to hybrids and G₀W₀, it took 0.2 eV off the gap in the median, and up to 0.6."]}, "notes": ["The DFT code calculated the crystal as relaxed in r²SCAN, with no atom moved, in LC-ωPBE, which has no exact exchange at short range and 100% at long range, on PBE."], "structure": {"origin_choice": 2, "cell": {"a": 4.041, "c": 8.969}, "sites": [["Th", "2c", 0.25, 0.25, 0.1466], ["O", "2a", 0.75, 0.25, 0], ["Te", "2c", 0.25, 0.25, 0.6724]], "relaxed_in": "r²SCAN", "starting_structure": "a measured one from the Crystallography Open Database"}, "values": {"band_gap_by_LC-ωPBE_in_eV": 5.71}, "notes_on_the_results": {"notes": ["Band gap (LC-ωPBE): 5.71 eV, direct, at Γ. Spin–orbit coupling, which is left out, may narrow this gap. In our tests on 257 tellurides, pooled over methods from PBE and r²SCAN to hybrids and G₀W₀, it took 0.2 eV off the gap in the median, and up to 0.6. r²SCAN's own gap is 1.10 eV, and direct."]}, "run_times": {"this_calculation": ["LC-ωPBE single point (6 atoms, 147 k-points): 53 s on 16 vCPUs (Intel Xeon).", "The DFT code, double-range-separated hybrid single point with band energies (6 atoms, 147 k-points, bands at 1 k-point): 31 s on 16 vCPUs (AMD EPYC).", "Together these used 22 vCPU-minutes."]}}